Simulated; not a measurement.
{"formula": "SrIrAl9", "space_group": "P6_3/mmc", "property": "Mössbauer parameters", "of": {"nucleus": "193Ir"}, "method": {"name": "r²SCAN", "program": "dft", "known_error": "These runs use's own PAW data, which differ from the ground state's."}, "notes": ["Spin–orbit coupling is left out, which can move the gradients at and beside Ir. In our tests it moved some heavy elements' by next to nothing, and Bi's in Bi₂Se₃ by over half."], "structure": {"cell": {"a": 7.56, "c": 8.261}, "sites": [["Sr", "2b", 0, 0, 0.25], ["Ir", "2c", "1/3", "2/3", 0.25], ["Al", "6h", 0.5267, 0.0534, 0.25], ["Al", "12k", 0.2091, 0.4182, 0.0117]], "relaxed_in": "r²SCAN", "starting_structure": "a guess, made by putting other elements into another crystal's structure, and relaxing or resizing it with learned potentials"}, "values": {"sites": {"Ir": {"isomer_shift_mm_per_s": 0.87, "quadrupole_splitting_mm_per_s": -0.72, "Vzz_1e21_V_per_m2": -4.7, "asymmetry": 0, "Vzz_axis": "along c"}}}, "ground_state": {"method": "r²SCAN", "program": "dft", "energy_above_hull_meV_per_atom": 1, "magnetic_order": "none"}, "notes_on_the_results": {"notes": ["The parameters are for atoms at rest. Velocities are for the γ ray of 73 keV. The splitting has the sign of eQVzz, for the ground level's tabulated quadrupole moment Q of +751 mb (Stone, IAEA, INDC(NDS)-0833, 2021).", "At Ir, a coarser mesh of k-points changes the quadrupole splitting by 0.04 mm/s.", "By Löwdin's projections in the DFT code, Ir's d orbitals hold 8.22 electrons, and dxy + dx²−y² − (dxz + dyz)/2 − dz² is +0.04, with z along the axis of Vzz. These counts move charge from anions to cations, so they compare only between sites with like neighbours, and to about 0.03 electron. A positive imbalance makes Vzz more positive, but uneven p orbitals, which aren't counted, often outweigh it.", "The isomer shift is against Ir metal, from the density at the nucleus by a straight line that is fitted to the measured shifts of 7 sites. So few sites make the known error itself unsure, and five of them are complex ions, which we calculated in salts of our own choice."]}, "run_times": {"this_property": ["r²SCAN single point with electric field gradients (22 atoms, 648 k-points): 50 s on 4 vCPUs (Intel Xeon).", "r²SCAN single point with electric field gradients on a coarser k-mesh as a check (22 atoms, 294 k-points): 50 s on 4 vCPUs (Intel Xeon).", "r²SCAN single point (22 atoms, 294 k-points): 9 s on 16 vCPUs (AMD EPYC).", "Together these used 9.1 vCPU-minutes."]}}